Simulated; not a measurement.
{"formula": "La5Sc4Au4", "space_group": "I4/m", "property": "electric field gradients and quadrupole couplings", "method": {"name": "r²SCAN", "program": "dft", "known_error": "These runs use the DFT code's usual PAW data, as the ground state did."}, "notes": ["The gradients are for atoms at rest. Vzz is the tensor's principal value of largest size. A coupling is the size of eQVzz/h, for the isotope's tabulated quadrupole moment Q (Stone, IAEA, INDC(NDS)-0833, 2021). A site's number counts its element's sites in the structure's order.", "Spin–orbit coupling is left out, which can move the gradients at and beside Au. In our tests it moved some heavy elements' by next to nothing, and Bi's in Bi₂Se₃ by over half.", "The gradients are those of the magnetic state, whose order, uneven filling of the orbitals or slight distortion can give a site a gradient or an asymmetry that the structure's symmetry forbids. Where it makes a site's atoms differ, the largest is given. An NQR line leaves out the hyperfine field of that order, which would split it."], "caution": "Some of these results are doubtful; see the notes after them.", "values": {"sites": {"La1": {"Vzz_1e21_V_per_m2": 13.9, "asymmetry": 0.0, "isotope": "139La", "quadrupole_coupling_size_MHz": 69.2, "highest_NQR_line_MHz": 14.8}, "La2": {"Vzz_1e21_V_per_m2": -11.4, "asymmetry": 0.74, "isotope": "139La", "quadrupole_coupling_size_MHz": 56.7, "highest_NQR_line_MHz": 11.4}, "Sc": {"Vzz_1e21_V_per_m2": 1.56, "asymmetry": 0.06, "isotope": "45Sc", "quadrupole_coupling_size_MHz": 8.29, "highest_NQR_line_MHz": 1.78}, "Au": {"Vzz_1e21_V_per_m2": 24.8, "asymmetry": 0.94, "Vzz_axis": "along c", "isotope": "197Au", "quadrupole_coupling_size_MHz": 328, "highest_NQR_line_MHz": 186}}}, "structure": {"cell": {"a": 13.516, "c": 3.875}, "sites": [["La", "2a", 0, 0, 0], ["La", "8h", 0.2906, 0.3577, 0], ["Sc", "8h", 0.1167, 0.5742, 0], ["Au", "8h", 0.043, 0.2416, 0]], "relaxed_in": "r²SCAN", "starting_structure": "a calculated one from the Alexandria database"}, "ground_state": {"method": "r²SCAN", "program": "dft", "energy_above_hull_meV_per_atom": 94, "magnetic_order": "antiferromagnetic", "kind_of_order_is_decided_in_this_method": false}, "notes_on_the_results": {"notes": ["The gradient at Au is less sure than the known error says. Those of linear gold(I) were 11 to 38% too small, and those of square-planar gold(III) up to 1.9 mm/s off, most of all where the measured one is near zero.", "At La1, La2 and Sc, a coarser mesh of k-points may change the gradient by up to a quarter, or by 0.04 × 10²¹ V/m² where it is small.", "Where the asymmetry is near 1, Vzz's sign and axis say little.", "The remaining notes are on the crystal's structure and ground state.", "Started from a learned potential's guess instead, DFT relaxes the crystal into another form, with space group I4/m and 27.22 Å³ per atom, which is 17 meV per atom lower, and which the energy above the hull doesn't count.", "DFT often gives a metal weak moments that the real one lacks, so this one's may not be real."]}, "run_times": {"this_property": ["r²SCAN single point with electric field gradients (26 atoms, 144 k-points, spin-polarised): 8.8 min on 16 vCPUs (Intel Xeon).", "r²SCAN single point with electric field gradients on a coarser k-mesh as a check (26 atoms, 99 k-points, spin-polarised): 82 s on 16 vCPUs (Intel Xeon).", "Together these used 2.7 vCPU-hours."]}}